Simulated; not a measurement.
{"formula": "RbPSe6", "space_group": "Pca2_1", "property": "the band gap in LAK, TASK, mTASK or HLE17, semilocal stand-ins for a hybrid", "method": {"name": "a meta-GGA made for gaps, starting from the crystal as relaxed in r²SCAN+rVV10", "program": "VASP 6.6.1", "settings": {"functional": "LAK"}, "run_in": "LAK", "in_general": "Each meta-GGA is self-consistent on the ground state's structure and magnetic order, without spin–orbit coupling. Against measured gaps, our mean signed errors for s–p semiconductors and for insulators over 4.5 eV were: TASK +0.1 and −0.5 eV, mTASK +0.4 and +0.5, LAK −0.2 and −2.4, HLE17 −0.3 and −1.7, and r²SCAN −0.6 and −2.5. All were low for oxides with empty d shells, and TASK averaged −0.7 in oxides and fluorides. VASP gives the levels, and our own scripts find the band edges. Any check in GPAW calls Libxc through a wrapper of our own for LAK and HLE17, and makes some of its PAW files afresh."}, "values": {"band_gap_in_LAK_in_eV": 2.29, "excess_of_the_least_direct_gap_over_the_band_gap_in_LAK_in_eV": 0.02}, "structure": {"cell": {"a": 11.792, "b": 6.852, "c": 11.414}, "sites": [["Rb", "4a", 0.1317, 0.185, 0], ["P", "4a", 0.1659, 0.7714, 0.3091], ["Se", "4a", 0.0833, 0.6735, 0.1348], ["Se", "4a", 0.1051, 0.2559, 0.6889], ["Se", "4a", 0.1246, 0.0749, 0.3384], ["Se", "4a", 0.1297, 0.9327, 0.6098], ["Se", "4a", 0.1354, 0.5629, 0.4477], ["Se", "4a", 0.1456, 0.7352, 0.7798]], "relaxed_in": "r²SCAN+rVV10", "starting_structure": "a measured one from the Crystallography Open Database"}, "notes_on_the_results": {"notes": ["Band gap in LAK, by VASP, on the structure that r²SCAN+rVV10 gave: 2.29 eV, indirect, from a point near k = (0, 0.07, 0) to the zone-boundary point k = (0.5, 0, 0). At their nearest, the two edges' k-points lie 0.27 Å⁻¹ apart. The least direct gap is 2.31 eV, at a point near k = (0.34, 0.12, 0.01). Here k is in the reciprocal axes of the conventional cell.", "Band gap in r²SCAN+rVV10 itself, by our DFT code in the ground state: 2.11 eV, indirect, from a point near k = (0.5, 0.09, 0.27) to the zone-boundary point k = (0.5, 0, 0)."]}, "run_times": {"this_calculation": ["VASP, LAK ground state and band-edge search (32 atoms, 12 k-points): 37 min on 16 vCPUs (AMD EPYC)."]}}